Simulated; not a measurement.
{"formula": "Rb2GeCl4F2", "space_group": "C2/m", "property": "Bader charges", "method": {"name": "r²SCAN+rVV10, with Bader's analysis of the density", "program": "our DFT code", "known_error": "In our tests on over 100 crystals, our DFT code's and VASP's mean charges of an element differed by 0.01 e in the median, and by about 0.3 e at most, in perchlorates, where our DFT code's match a calculation with all the electrons."}, "notes": ["A Bader charge is not an oxidation state: in a salt it's usually smaller, and in an alloy it also counts how the atoms share the space.", "Our own script averages the atoms' charges, and gives any maximum of the density on a bond between two like atoms of a non-metal or metalloid to those atoms.", "The remaining notes are on the crystal's structure and ground state.", "The gap of a halide in r²SCAN+rVV10 is typically 25 to 35% too narrow, by our tests."], "structure": {"cell": {"a": 11.521, "b": 6.83, "c": 6.88, "beta": 126.59}, "sites": [["Rb", "4i", 0.2493, 0, 0.7103], ["Ge", "2a", 0, 0, 0], ["Cl", "8j", 0.0254, 0.2381, 0.7905], ["F", "4i", 0.1922, 0, 0.2336]], "relaxed_in": "r²SCAN+rVV10", "starting_structure": "a calculated one from the Alexandria database"}, "values": {"mean_charges_e": {"Rb": 0.88, "Ge": 2.27, "Cl": -0.64, "F": -0.75}, "mean_basin_volumes_Å3": {"Rb": 26.4, "Ge": 7.5, "Cl": 30.1, "F": 17.1}}, "ground_state": {"method": "r²SCAN+rVV10", "program": "our DFT code", "energy_above_hull_meV_per_atom": 33, "magnetic_order": "none"}, "run_times": {"this_property": ["Our DFT code, r²SCAN+rVV10 single point with Bader charges (9 atoms, 192 k-points): 20 s on 4 vCPUs (Intel Xeon)."]}}